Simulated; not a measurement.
{"formula": "Ti4P3", "space_group": "I-43d", "property": "electron–phonon coupling and superconductivity", "method": {"name": "Harmonic phonons and their coupling to the electrons by linear response in r²SCAN, without spin–orbit coupling, and then the isotropic Eliashberg equations, with an assumed μ* of 0.13, the conventional value (arXiv:cond-mat/9604124), which we take at the phonons' root mean square energy", "program": "dft", "known_error": "In our tests on 39 superconductors it gave 0.3 to 5.5 times the measured transition temperature, and typically 1.3 times, on 20 its λ was typically 1.5 times the value inferred from experiment, and a few metals that hardly superconduct, or don't, got transitions of up to 12 K."}, "notes": ["The mesh of phonons stands for a supercell 13 Å wide. The electrons' smearing of 0.4 eV, with which the phonons were calculated, can hide a weak charge-density wave. For the sums over the Fermi surface, the phonons and their coupling were interpolated onto a much denser mesh.", "Spin fluctuations are left out, and if they are strong here they would lower the transition, or remove it.", "Our own script gets the gap at 0 K, which is Δ and not 2Δ, from the isotropic transition by Mitrović's fit, the coherence length from that gap, and the penetration depth from λ and the plasma energy, as means over directions for a crystal without defects."], "caution": "Some of these results are doubtful; see the notes after them.", "values": {"electron_phonon_coupling_lambda": 0.6, "lambda_by_the_element_that_moves": {"Ti": 0.42, "P": 0.18}, "three_lowest_branches_share_of_lambda_percent": 11, "most_strongly_coupled_share_of_the_zone_that_gives_half_of_lambda_percent": 45, "superconducting_temperature_K": 4.2, "superconducting_temperature_at_other_mu_star_K": {"0.10": 6.1, "0.16": 2.6}, "superconducting_temperature_anisotropic_K": 4.1, "superconducting_temperature_by_mcmillans_formula_K": 4.5, "superconducting_temperature_by_allen_and_dynes_formula_K": 4.6, "superconducting_gap_meV": 0.64, "gap_spread_percent": 28, "london_penetration_depth_nm": 81, "coherence_length_nm": 62, "sommerfeld_coefficient_with_phonon_enhancement_mJ_per_K2_per_mol_of_formula_units": 15, "states_of_both_spins_at_fermi_level_per_eV_per_atom": 0.57, "plasma_energy_eV": 3.1, "root_mean_square_fermi_speed_1e6_m_per_s": 0.3, "coupling_weighted_logarithmic_mean_phonon_energy_meV": 24, "coupling_weighted_root_mean_square_phonon_energy_meV": 27, "lambda_times_mean_square_phonon_energy_meV2": 450, "phonon_energy_below_which_half_of_lambda_lies_meV": 25, "highest_phonon_energy_meV": 50}, "structure": {"cell": {"a": 7.412}, "sites": [["Ti", "16c", 0.0686, 0.0686, 0.0686], ["P", "12a", 0.375, 0, 0.25]], "relaxed_in": "r²SCAN", "starting_structure": "a measured one from the Crystallography Open Database"}, "ground_state": {"method": "r²SCAN", "program": "dft", "energy_above_hull_meV_per_atom": 39, "magnetic_order": "none"}, "notes_on_the_results": {"notes": ["The density of states is averaged over much less than 0.1 eV, and a mean over that range differs from it.", "The anisotropic transition temperature is from equations that let the gap vary over the Fermi surface, and follow the density of states away from the Fermi level. At a quarter of that temperature, the middle 90% of the states at the Fermi level have gaps of 0.54 to 0.72 meV, a spread of 28% of their mean.", "With an eighth of the points on the mesh for the Fermi surface, λ comes out within 1%, and the transition 0.1 K higher. The full mesh's density of states is within 3% of the converged one. The phonons' own mesh wasn't refined."]}, "run_times": {"this_property": ["r²SCAN single point, 2 runs (14 atoms): 11 s (4×4×4 k-mesh) and 16 s (8×8×8 k-mesh) on 4 vCPUs (Intel Xeon).", "r²SCAN relaxation (14 atoms, 6×6×6 k-mesh, 2 steps): 25 s on 4 vCPUs (Intel Xeon).", "r²SCAN DFPT electron–phonon coupling with its ground state, Boltzmann resistivity and Eliashberg equations (14 atoms, 6×6×6 k-mesh, 2×2×2 q-mesh, 14×14×14 fine k- and q-mesh): 13 min on 60 vCPUs (Intel Xeon).", "Together these used 13 vCPU-hours."]}}